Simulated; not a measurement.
{"property": "capture of carriers at a defect's level", "host": "zinc-blende GaAs", "formula": "GaAs", "space_group": "F-43m", "defect": "Si on a site of As next to a vacancy of As", "symbol": "Si_As–v_As", "level": "(+2/+1)", "series": ["Capture at the levels of Si_As–v_As in zinc-blende GaAs", "Capture at the (+2/+1) level of Si_As in zinc-blende GaAs, alone and with a neighbouring defect", "Capture at the (+2/+1) level of v_As in zinc-blende GaAs, alone and with a neighbouring defect"], "method": "Every value is calculated by DFT, and not measured, in our plane-wave PAW DFT code. Each is under its method's name: the screened hybrid HSE06; DD-r²SCAN, which is r²SCAN with a share of 1/ε∞ = 0.086 of unscreened exact exchange; the middle-range hybrid HISS; or plain r²SCAN, whose gap is too narrow. The cell has 216 sites, on r²SCAN's lattice, with one mean-value k-point and smooth cutoffs centred on 300 eV (HSE06 and HISS) and 360 eV (DD-r²SCAN and r²SCAN). The defect's runs and the band edges take large frozen cores for As. Each charge's start came from a search of many sites, shapes and spins in r²SCAN and HSE06, on an earlier build. HSE06 relaxed those starts. To find two states that a downhill path joins, one charge's structure is then given the other charge and relaxed. Each method relaxed both states at those spins, and followed each along the line through the minima, with closed shells kept unpolarised. Lower electronic states were searched for at both minima's structures, and not at the other points. The points take a looser SCF tolerance than the default, which moved a test's energy by under 0.2 meV. Where the carrier leaves its orbital on the defect, the difference of the two curves is extended as a straight line. Levels have Kumagai and Oba's correction (Phys. Rev. B 89, 195205), and count from that method's own band edges. The ions beyond the cell are added, as a second vibration that a point charge displaces, to the relaxation energies, Huang–Rhys factors, light, barriers and cross-sections. Cross-sections follow Alkauskas, Yan and Van de Walle (Phys. Rev. B 90, 075202), on each method's anharmonic curves. All take HSE06's electron–phonon coupling with the bands within 26 meV of the edge, uncorrected for the cell's charge, and a point charge's Sommerfeld factor at HSE06's harmonic mean mass. That analysis is by our own code. There is no spin–orbit coupling, dispersion term, vibrational entropy or narrowing of the gap by vibrations.", "lab_check": {"result": "This kind missed most of the marks that were set before it was compared with measurements. Only its levels passed. The figures are HSE06's, mostly for Si, Ge and GaN, and no gate oxide or silicon nitride was checked.", "levels": "Passed in HSE06 and DD-r²SCAN, and missed in the other two. 55 of 57 were found, and missed by 0.13 eV on average (10% of the gap), and by up to 0.67. DD-r²SCAN's missed by 0.13, HISS's by 0.18 and r²SCAN's by 0.28. Differences within a host missed by 0.14 eV, which is 90% of their mean size, though those over 0.2 eV had the right sign in 93% of pairs. The only three in oxides (Ga₂O₃ and ZnO) were all about 0.4 eV too shallow (34 to 71% of their depth). HSE06's gaps of GaN and AlN are 8% too narrow, and the other hybrids' 5 to 16% too wide. Oxides' gaps may be further off.", "relaxation_energies": "Missed. 20 were too large by 0.17 eV on average (53% of the measured mean), as an offset and not a factor, and the other hybrids' were larger still. In GaN about 0.07 eV of that comes from how the measured ones are defined. Changes within a host were good to 28%, and those over 0.1 eV had the right sign in 96% of pairs. Ten phonon energies were 37% too low, largely as they leave out the ions beyond the cell.", "light": "Missed. All 16 energies were too low, by 0.45 eV on average (17%; DD-r²SCAN's missed by 12% and HISS's by 11%) and by up to 1.3 in ZnO, though changes over 0.2 eV within a host all had the right sign. Ten widths in GaN were within 11% on average, but their order was unreliable.", "cross_sections": "Missed badly. 30 of 44 got a value. The 16 that release under three times their relaxation energy were off by a median factor of 10, and by up to 10⁵. The other 14 were off by a median factor of about 6,000, and by up to 10¹⁰ or more, nearly all too low, as were all 7 at attractive centres.", "barriers": "Missed. The cross-sections' own had a value for only 11, which missed by 0.02 eV on average, or as much as their size. Of the 16 classical barriers on the curves, 8 were under 0.1 eV, and the rest were 0.12 to 2.3 eV. So a high barrier or a small cross-section here doesn't show that the real capture is slow."}, "known_error": "A random sample, of 69 levels of 25 defects, was repeated in HSE06 in a cell about twice as large, at one k-point. In gaps over 2 eV the levels moved by 0.3% of the gap on average, the relaxation energies by 1.5% of their mean and the barriers by 5% of theirs. In narrower gaps those were 1.3%, 7% and 27%, the last mostly in a few cases. Cross-sections typically moved under twofold, but at worst by over 10⁵ (in Ge). By the later, fuller set of those repeats, about one in nine distances between the minima, and one in seven Huang–Rhys factors, moved by 10% or more. Searching 26 crossings in all coordinates changed their barriers by about 20% of their mean, and lowered 5 by over 0.1 eV. In a small cell, VASP's HSE06 repeated 172 sums of the two relaxation energies to 0.3% of their mean in the wider gaps, and to 0.5% in the narrower. In one more it ended in another electronic state, and was 55% higher. A barrier that rests on an extended curve is rough. Searching 61 defects again, with three times the random moves, found a lower state at 7 of their 183 stable charges (4%).", "definitions": "Q is the mass-weighted distance along the straight line from the higher charge's minimum (x = 0) to the lower's (x = 1). A charge's relaxation energy is its energy at the other's structure above its own minimum. Its phonon energy is from the cell's curvature along Q about that minimum, and its Huang–Rhys factor counts the phonons in its relaxation. A barrier on the curves is the least classical energy at which the two states meet, with the carrier at its band's edge. Tunnelling or a crossing off the line can make a real activation energy far lower, and a repulsive centre's field adds to it. Marcus's is (released − λ)²/4λ, for the mean relaxation energy λ, where the two are within twofold. A capture is inverted if it releases more than the final charge's relaxation energy. Light's energies are vertical ones, between the level and that band's edge. They're given where they lie in the gap and both charges keep the carrier on the defect, and don't show that it glows. A width is at half height, for a Gaussian. It takes one vibration along the line for all those in the cell, and so is narrower than they would give wherever soft and stiff ones both take part. A cross-section is for direct capture by many phonons alone, into one final structure, and is the coefficient over √(3kT/m), with the density-of-states mass. It leaves out capture through excited or hydrogen-like states, other vibrations, Auger capture and light, so a real one can be far larger. The carrier is taken to be in its band, though many oxides trap holes by themselves. A host's atom between the sites, with an empty site beside it, has sometimes just swung aside by about 1 Å, with its bonds whole. A small v is a vacancy.", "notes_with_values_in_HSE06_unless_they_name_another_method": ["Some of these results are doubtful; see the notes after them."], "band_gap_eV": {"HSE06": 1.35, "DD-r²SCAN": 1.35, "HISS": 1.72, "r²SCAN": 0.96}, "level_above_valence_band_eV": {"HSE06": 0.45, "DD-r²SCAN": 0.4, "HISS": 0.65, "r²SCAN": 0.18}, "distance_between_the_minima_u½Å": {"HSE06": 5.59, "DD-r²SCAN": 5.43, "HISS": 5.22, "r²SCAN": 5.4}, "longest_move_of_an_atom_Å": {"HSE06": 0.57, "DD-r²SCAN": 0.57, "HISS": 0.55, "r²SCAN": 0.55}, "part_of_each_relaxation_energy_from_ions_beyond_the_cell_eV": 0.01, "states": [{"charge": 2, "net_spin_μB": 0, "structure_in_HSE06": "One Si lies on a 4-fold site of As, with 4 Ga at 2.33 to 2.42 Å. A 4-fold site of As is empty, 4.03 Å from the Si.", "relaxation_energy_eV": {"HSE06": 0.56, "DD-r²SCAN": 0.54, "HISS": 0.59, "r²SCAN": 0.47}, "phonon_energy_meV": {"HSE06": 13, "DD-r²SCAN": 13, "HISS": 14, "r²SCAN": 12}, "Huang_Rhys_factor": {"HSE06": 44.0, "DD-r²SCAN": 41.0, "HISS": 43.0, "r²SCAN": 38.0}}, {"charge": 1, "net_spin_μB": 1, "structure_in_HSE06": "One Si lies on a 4-fold site of As, with 4 Ga at 2.35 to 2.42 Å. A 4-fold site of As is empty, 4.00 Å from the Si.", "relaxation_energy_eV": {"HSE06": 0.35, "DD-r²SCAN": 0.36, "HISS": 0.34, "r²SCAN": 0.33}, "phonon_energy_meV": {"HSE06": 11, "DD-r²SCAN": 12, "HISS": 12, "r²SCAN": 11}, "Huang_Rhys_factor": {"HSE06": 30.0, "DD-r²SCAN": 29.0, "HISS": 27.0, "r²SCAN": 29.0}}], "electron_capture": {"reaction": "Si_As–v_As(+2) + e⁻ → Si_As–v_As(+1)", "centre": "attractive", "energy_released_eV": {"HSE06": 0.9, "DD-r²SCAN": 0.95, "HISS": 1.07, "r²SCAN": 0.78}, "barrier_on_the_curves_eV": {"HSE06": "not found, as the level stops moving", "DD-r²SCAN": "not found, as the level stops moving", "HISS": "not found, as the level stops moving", "r²SCAN": "not found, as the level stops moving"}, "Marcus's_barrier_eV": {"HSE06": 0.11, "DD-r²SCAN": 0.14, "HISS": 0.2, "r²SCAN": 0.09}, "emitted_light_eV": {"HSE06": 0.55, "DD-r²SCAN": 0.59, "HISS": 0.73, "r²SCAN": 0.45}, "its_width_at_0_K_eV": {"HSE06": 0.11, "DD-r²SCAN": 0.11, "HISS": 0.11, "r²SCAN": 0.11}, "absorbed_light_that_frees_the_carrier_eV": {"HISS": 1.66}, "no_cross_section": "The curves give none."}, "hole_capture": {"reaction": "Si_As–v_As(+1) + h⁺ → Si_As–v_As(+2)", "centre": "repulsive", "energy_released_eV": {"HSE06": 0.45, "DD-r²SCAN": 0.4, "HISS": 0.65, "r²SCAN": 0.18}, "barrier_rests_on_an_extended_curve_in": "HISS", "barrier_on_the_curves_eV": {"HSE06": 0.01, "DD-r²SCAN": 0.01, "HISS": 0.0, "r²SCAN": 0.05}, "Marcus's_barrier_eV": {"HSE06": 0.0, "DD-r²SCAN": 0.0, "HISS": 0.02, "r²SCAN": 0.03}, "emitted_light_eV": {"HISS": 0.06}, "absorbed_light_that_frees_the_carrier_eV": {"HSE06": 0.8, "DD-r²SCAN": 0.76, "HISS": 0.99, "r²SCAN": 0.51}, "direct_multiphonon_cross_section_at_300_K_cm²": {"HSE06": 2.7e-16, "DD-r²SCAN": 2.1e-16, "HISS": 3.4e-16, "r²SCAN": 3.2e-17}, "its_range_among_the_hybrids_in_decades": 0.2, "in_HSE06": {"coupling_eV_per_u½Å": 0.0038, "coupling_taken_at": "Si_As–v_As(+2)", "Sommerfeld_factor_at_300_K": 0.13, "coefficient_at_300_K_cm³_per_s": 4.1e-09, "cross_section_cm²": {"150 K": 2e-16, "450 K": 2.7e-16}, "its_activation_energy_near_300_K_eV": 0.0}}, "agreement_between_methods": {"the_level_lies": {"in the gap's lower half": "HSE06, DD-r²SCAN, HISS and r²SCAN"}, "the_electron's_capture_is": {"inverted": "HSE06, DD-r²SCAN, HISS and r²SCAN"}, "the_hole's_capture_is": {"not inverted": "HSE06, DD-r²SCAN and r²SCAN", "inverted": "HISS"}, "range_of_λ_among_the_hybrids_as_percent_of_its_mean": 4}, "atoms_in_HSE06": {"orbital_that_takes_the_carrier": "By Löwdin's projections at x = 0.4 and one k-point, which can make like atoms differ, it has 29% on Ga5 (mostly p), 15% on Ga6 (mostly p), 12% on Ga7 (mostly p) and 11% on Ga1 (mostly p), and 11% on the half of the atoms that is furthest from the defect.", "bonds_and_near_distances_that_change_most_Å_from_+2_to_+1": ["Ga5–Ga6 4.910 → 4.295", "Ga5–Ga1 4.895 → 4.317", "Ga5–Ga7 4.913 → 4.335", "Ga5–As2 2.392 → 2.455", "Ga5–As3 2.393 → 2.454", "Ga5–As1 2.395 → 2.454", "As1–Ga9 2.497 → 2.476", "Ga10–As3 2.495 → 2.474", "As2–Ga8 2.495 → 2.475"], "shortest_distances_between_a_vacancy's_neighbours_Å": ["Ga–Ga 4.91 → 4.29 (4.01 in the perfect crystal)", "Ga–Ga 4.90 → 4.32 (4.01 in the perfect crystal)", "Ga–Ga 4.91 → 4.34 (4.01 in the perfect crystal)", "Ga–Ga 4.84 → 4.61 (4.01 in the perfect crystal)", "Ga–Ga 4.84 → 4.64 (4.01 in the perfect crystal)", "Ga–Ga 4.89 → 4.67 (4.01 in the perfect crystal)"], "columns": "atom | place at x = 0, in Å from the defect's middle | move to x = 1, in Å | moments at x = 0 and 1, in μB | Bader charges likewise", "nearest_atoms": ["Si1 | 1.43 -0.04 -1.43 | -0.02 0.01 0.02 | 0.00 0.01 | -0.25 -0.25", "Ga1 | 0.31 1.69 -0.31 | -0.09 -0.06 0.08 | 0.00 0.07 | 0.52 0.50", "Ga2 | 0.03 -1.33 -2.84 | 0.00 0.00 0.02 | 0.00 0.00 | 0.67 0.66", "Ga3 | 2.84 -1.33 -0.03 | -0.02 0.00 0.00 | 0.00 0.00 | 0.67 0.66", "Ga4 | 2.79 1.43 -2.79 | -0.02 0.00 0.02 | 0.00 0.00 | 0.66 0.65", "Ga5 | -3.15 1.77 3.15 | 0.33 -0.33 -0.33 | 0.00 0.35 | 0.75 0.53", "Ga6 | -3.14 -1.70 -0.32 | 0.07 0.11 0.11 | 0.00 0.09 | 0.75 0.71", "Ga7 | 0.32 -1.71 3.14 | -0.09 0.08 -0.06 | 0.00 0.06 | 0.76 0.73", "As1 | -4.29 0.00 4.29 | 0.04 0.03 -0.04 | 0.00 0.05 | -0.80 -0.80", "As2 | -1.38 2.90 4.29 | -0.04 -0.05 -0.05 | 0.00 0.04 | -0.80 -0.80", "As3 | -4.29 2.91 1.38 | 0.04 -0.04 0.04 | 0.00 0.05 | -0.80 -0.80", "Ga8 | -2.86 4.32 5.71 | 0.01 -0.04 -0.04 | 0.00 0.01 | 0.80 0.81", "Ga9 | -5.71 1.47 5.71 | 0.04 -0.01 -0.04 | 0.00 0.02 | 0.80 0.81", "Ga10 | -5.71 4.32 2.86 | 0.04 -0.04 -0.01 | 0.00 0.01 | 0.81 0.81"]}, "curves_in_HSE06": {"columns": "x | Q in u½Å | the cell's energy in eV above its own minimum, of Si_As–v_As(+2) | of Si_As–v_As(+1). Brackets mark a point that the curve leaves out, as one charge's electrons are changing their state there or before it, and a dash one that wasn't obtained.", "points": ["-2.03 | -11.35 | 2.506 | –", "-1.51 | -8.42 | 1.395 | –", "-1.00 | -5.56 | 0.606 | (1.062)", "-0.49 | -2.75 | 0.145 | 0.652", "0.00 | 0.00 | 0.000 | 0.337", "0.20 | 1.12 | 0.023 | 0.234", "0.40 | 2.24 | 0.092 | 0.143", "0.60 | 3.35 | 0.205 | 0.069", "0.80 | 4.47 | 0.359 | 0.018", "1.00 | 5.59 | 0.549 | 0.000", "1.52 | 8.52 | (1.081) | 0.148", "2.05 | 11.46 | (1.213) | (0.404)", "2.58 | 14.39 | – | (0.596)", "3.10 | 17.33 | – | (1.085)"]}, "host_crystal": {"primitive_cell_Å": ["2.8340 -2.8341 0.0000", "-2.8340 0.0000 -2.8340", "2.8340 2.8341 0.0000"], "supercell_matrix": [[3, 6, 3], [3, 0, 3], [3, 0, -3]], "nearest_image_Å": 17, "means_over_directions_in_r²SCAN": {"optical_permittivity": 11.67, "static_permittivity": 13.6, "mean_longitudinal_optical_phonon_meV": 36}, "masses_of_one_band_and_valley_in_HSE06": {"electron": {"density_of_states": 0.061, "harmonic_mean": 0.061}, "hole": {"density_of_states": 0.58, "harmonic_mean": 0.13}}}, "notes_on_the_results": {"notes_with_values_in_HSE06_unless_they_name_another_method": ["Si_As–v_As(+1) is never the lowest charge (a negative U), by at least 0.18 eV: +2 and 0 are equal at 0.27 eV from the valence band's edge.", "In HSE06, DD-r²SCAN, HISS and r²SCAN the level stops moving along the line before it reaches the conduction band. An excited state, which an extended curve may follow, or other motions could still take it there, so this doesn't show that electrons are captured slowly.", "In this host bonds that should be equal can come out slightly unequal. "]}, "run_times": ["HSE06 relaxation and search for lower electronic states in our DFT code, 3 runs (215 atoms): 23 to 39 s each on one H100.", "HSE06 in our DFT code: both charges' relaxations, the points of both curves, and the searches for lower electronic states (215 atoms): 232 s on one H100.", "HSE06 relaxation of the perfect supercell, and band edges in the primitive cell, in our DFT code (216 atoms): 13 s on one H200.", "HSE06 electron–phonon couplings with the band edges in our DFT code (215 atoms): 176 s on one H100.", "DD-r²SCAN in our DFT code: both charges' relaxations, the points of both curves, and the searches for lower electronic states (215 atoms): 360 s on one H100.", "DD-r²SCAN relaxation of the perfect supercell, and band edges in the primitive cell, in our DFT code (216 atoms): 17 s on one H100.", "HISS in our DFT code: both charges' relaxations, the points of both curves, and the searches for lower electronic states (215 atoms): 271 s on one H100.", "HISS relaxation of the perfect supercell, and band edges in the primitive cell, in our DFT code (216 atoms): 24 s on one H100.", "r²SCAN in our DFT code: both charges' relaxations, the points of both curves, and the searches for lower electronic states (215 atoms): 1,973 s on 32 vCPUs (AMD EPYC 9755).", "r²SCAN relaxation of the perfect supercell, and band edges in the primitive cell, in our DFT code (216 atoms): 34 s on 32 vCPUs (AMD EPYC)."]}